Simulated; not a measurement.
{"series": "Core levels after a step on several surfaces: first HfBr₄ binds at X–H and loses Br as HBr; and in this step H₂O replaces the grafted group's Br with OH, releasing HBr", "what_changes": "the surface", "about": "These values are gathered from the members' own records, and the series may have further members that aren't given here. A pair of members is compared in the methods that have both. The methods disagree on it if two put it in opposite orders, each by more than any stated margin, and it's otherwise too close to tell if one is within that margin. Signs are counted likewise. A percentage is null where the mean size is within the margin. Agreement between methods doesn't show that they're right.", "quantities": [{"quantity": "Hf 4f7/2 binding energy from the clean face's vacuum level, in eV", "methods_and_checks": ["Plane-wave PAW DFT in VASP 6.6.1, as the difference of total energies with and without a core hole, corrected on a surface for the hole's periodic images. Each functional takes the same structure, which r²SCAN+rVV10 in our DFT code relaxed, mostly from a learned potential's proposal. Each element's binding energies are tied to one measured line, so the functionals' agreement on their size shows little, and it's their changes between members that test them. The runs have a frozen core, and on our test molecules r²SCAN's 2p shifts of Al, Si, P and S were on average 6 to 7% larger than all-electron PySCF's, by up to 0.6 eV, and some metals' were off by as large a share or more. A small shift whose initial- and final-state parts nearly cancel can be off by a larger one. A member with unlike atoms of an element gives the sort that its note names. Unless the quantity names an element, that atom can be of another element from one member to the next, as the one that binds comes first. Outside metals each face has its own zero, its vacuum level, so a change of binding energy between faces includes that of their potentials, and spectra wouldn't show it as it stands. Members can differ in their site and coverage, and their own records have the known errors."], "members": [{"member": "hydroxylated monoclinic HfO₂(-111), with 2.3 terminal OH and 2.3 bridging OH per nm²", "note": "4f7/2 of Hf in Br2HHfO, bonded to O and 2 Br, and to 3 O of the surface; its own record has a doubt; its sort is unchecked against measurements", "r²SCAN": 21.72, "HSE06": 21.73, "PBEsol": 21.32}, {"member": "α-cristobalite SiO₂(101) with 4.9 single silanols per nm²", "note": "4f7/2 of Hf in Br2HHfO, bonded to O and 2 Br, and to 2 O of the surface; its sort is unchecked against measurements", "r²SCAN": 22.55, "HSE06": 22.56, "PBEsol": 22.16}], "agreement": {"margin": 0.1, "all methods": {"on_each_member's_sign": {"agree": 2, "disagree": 0}, "on_each_pair's_order": {"agree": 1, "disagree": 0}}, "HSE06 against r²SCAN": {"on_each_member's_sign": {"agree": 2, "disagree": 0}, "on_each_pair's_order": {"agree": 1, "disagree": 0}, "mean_difference": 0.01, "mean_absolute_difference_as_percent_of_the_mean_size": 0.0, "mean_absolute_difference_in_changes_between_members_as_percent_of_their_mean_size": 0.0}, "PBEsol against r²SCAN": {"on_each_member's_sign": {"agree": 2, "disagree": 0}, "on_each_pair's_order": {"agree": 1, "disagree": 0}, "mean_difference": -0.395, "mean_absolute_difference_as_percent_of_the_mean_size": 1.8, "mean_absolute_difference_in_changes_between_members_as_percent_of_their_mean_size": 1.2}}}, {"quantity": "Br 3d5/2 binding energy from the clean face's vacuum level, in eV", "methods_and_checks": ["Plane-wave PAW DFT in VASP 6.6.1, as the difference of total energies with and without a core hole, corrected on a surface for the hole's periodic images. Each functional takes the same structure, which r²SCAN+rVV10 in our DFT code relaxed, mostly from a learned potential's proposal. Each element's binding energies are tied to one measured line, so the functionals' agreement on their size shows little, and it's their changes between members that test them. The runs have a frozen core, and on our test molecules r²SCAN's 2p shifts of Al, Si, P and S were on average 6 to 7% larger than all-electron PySCF's, by up to 0.6 eV, and some metals' were off by as large a share or more. A small shift whose initial- and final-state parts nearly cancel can be off by a larger one. A member with unlike atoms of an element gives the sort that its note names. Unless the quantity names an element, that atom can be of another element from one member to the next, as the one that binds comes first. Outside metals each face has its own zero, its vacuum level, so a change of binding energy between faces includes that of their potentials, and spectra wouldn't show it as it stands. Members can differ in their site and coverage, and their own records have the known errors."], "members": [{"member": "hydroxylated monoclinic HfO₂(-111), with 2.3 terminal OH and 2.3 bridging OH per nm²", "note": "3d5/2 of Br in Br2HHfO, bonded to Hf, and to Hf of the surface; its own record has a doubt; its sort is unchecked against measurements", "r²SCAN": 73.9, "HSE06": 73.93, "PBEsol": 73.93}, {"member": "α-cristobalite SiO₂(101) with 4.9 single silanols per nm²", "note": "3d5/2 of Br in Br2HHfO, bonded to Hf; its sort is unchecked against measurements", "r²SCAN": 74.49, "HSE06": 74.54, "PBEsol": 74.52}], "agreement": {"margin": 0.1, "all methods": {"on_each_member's_sign": {"agree": 2, "disagree": 0}, "on_each_pair's_order": {"agree": 1, "disagree": 0}}, "HSE06 against r²SCAN": {"on_each_member's_sign": {"agree": 2, "disagree": 0}, "on_each_pair's_order": {"agree": 1, "disagree": 0}, "mean_difference": 0.04, "mean_absolute_difference_as_percent_of_the_mean_size": 0.1, "mean_absolute_difference_in_changes_between_members_as_percent_of_their_mean_size": 3.4}, "PBEsol against r²SCAN": {"on_each_member's_sign": {"agree": 2, "disagree": 0}, "on_each_pair's_order": {"agree": 1, "disagree": 0}, "mean_difference": 0.03, "mean_absolute_difference_as_percent_of_the_mean_size": 0.0, "mean_absolute_difference_in_changes_between_members_as_percent_of_their_mean_size": 0.0}}}, {"quantity": "O 1s binding energy from the clean face's vacuum level, in eV", "methods_and_checks": ["Plane-wave PAW DFT in VASP 6.6.1, as the difference of total energies with and without a core hole, corrected on a surface for the hole's periodic images. Each functional takes the same structure, which r²SCAN+rVV10 in our DFT code relaxed, mostly from a learned potential's proposal. Each element's binding energies are tied to one measured line, so the functionals' agreement on their size shows little, and it's their changes between members that test them. The runs have a frozen core, and on our test molecules r²SCAN's 2p shifts of Al, Si, P and S were on average 6 to 7% larger than all-electron PySCF's, by up to 0.6 eV, and some metals' were off by as large a share or more. A small shift whose initial- and final-state parts nearly cancel can be off by a larger one. A member with unlike atoms of an element gives the sort that its note names. Unless the quantity names an element, that atom can be of another element from one member to the next, as the one that binds comes first. Outside metals each face has its own zero, its vacuum level, so a change of binding energy between faces includes that of their potentials, and spectra wouldn't show it as it stands. Members can differ in their site and coverage, and their own records have the known errors."], "members": [{"member": "hydroxylated monoclinic HfO₂(-111), with 2.3 terminal OH and 2.3 bridging OH per nm²", "note": "1s of O in Br2HHfO, bonded to H and Hf, and to Hf of the surface; its own record has a doubt; its sort is unchecked against measurements", "r²SCAN": 536.76, "HSE06": 536.76, "PBEsol": 536.77}, {"member": "α-cristobalite SiO₂(101) with 4.9 single silanols per nm²", "note": "1s of O in Br2HHfO, bonded to H and Hf; its sort is unchecked against measurements", "r²SCAN": 536.94, "HSE06": 536.93, "PBEsol": 536.95}], "agreement": {"margin": 0.1, "all methods": {"on_each_member's_sign": {"agree": 2, "disagree": 0}, "on_each_pair's_order": {"agree": 1, "disagree": 0}}, "HSE06 against r²SCAN": {"on_each_member's_sign": {"agree": 2, "disagree": 0}, "on_each_pair's_order": {"agree": 1, "disagree": 0}, "mean_difference": -0.005, "mean_absolute_difference_as_percent_of_the_mean_size": 0.0, "mean_absolute_difference_in_changes_between_members_as_percent_of_their_mean_size": 5.6}, "PBEsol against r²SCAN": {"on_each_member's_sign": {"agree": 2, "disagree": 0}, "on_each_pair's_order": {"agree": 1, "disagree": 0}, "mean_difference": 0.01, "mean_absolute_difference_as_percent_of_the_mean_size": 0.0, "mean_absolute_difference_in_changes_between_members_as_percent_of_their_mean_size": 0.0}}}, {"quantity": "shift from the substrate's own line, of a surface atom that the species has changed, in eV", "methods_and_checks": ["Plane-wave PAW DFT in VASP 6.6.1, as the difference of total energies with and without a core hole, corrected on a surface for the hole's periodic images. Each functional takes the same structure, which r²SCAN+rVV10 in our DFT code relaxed, mostly from a learned potential's proposal. Each element's binding energies are tied to one measured line, so the functionals' agreement on their size shows little, and it's their changes between members that test them. The runs have a frozen core, and on our test molecules r²SCAN's 2p shifts of Al, Si, P and S were on average 6 to 7% larger than all-electron PySCF's, by up to 0.6 eV, and some metals' were off by as large a share or more. A small shift whose initial- and final-state parts nearly cancel can be off by a larger one. A member with unlike atoms of an element gives the sort that its note names. Unless the quantity names an element, that atom can be of another element from one member to the next, as the one that binds comes first. Outside metals each face has its own zero, its vacuum level, so a change of binding energy between faces includes that of their potentials, and spectra wouldn't show it as it stands. Members can differ in their site and coverage, and their own records have the known errors."], "members": [{"member": "hydroxylated monoclinic HfO₂(-111), with 2.3 terminal OH and 2.3 bridging OH per nm²", "note": "1s of surface O bonded to H and Hf, and to Hf of the species; its own record has a doubt; its sort is unchecked against measurements", "r²SCAN": 1.92, "HSE06": 1.94, "PBEsol": 1.75}, {"member": "α-cristobalite SiO₂(101) with 4.9 single silanols per nm²", "note": "1s of surface O bonded to Si, and to Hf of the species; its sort is unchecked against measurements", "r²SCAN": -0.96, "HSE06": -0.96, "PBEsol": -0.91}], "agreement": {"margin": 0.1, "all methods": {"on_each_member's_sign": {"agree": 2, "disagree": 0}, "on_each_pair's_order": {"agree": 1, "disagree": 0}}, "HSE06 against r²SCAN": {"on_each_member's_sign": {"agree": 2, "disagree": 0}, "on_each_pair's_order": {"agree": 1, "disagree": 0}, "mean_difference": 0.01, "mean_absolute_difference_as_percent_of_the_mean_size": 0.7, "mean_absolute_difference_in_changes_between_members_as_percent_of_their_mean_size": 0.7}, "PBEsol against r²SCAN": {"on_each_member's_sign": {"agree": 2, "disagree": 0}, "on_each_pair's_order": {"agree": 1, "disagree": 0}, "mean_difference": -0.06, "mean_absolute_difference_as_percent_of_the_mean_size": 7.6, "mean_absolute_difference_in_changes_between_members_as_percent_of_their_mean_size": 7.6}}}]}